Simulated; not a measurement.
{"formula": "Li3Ca2TaSe6", "space_group": "C2/m", "property": "refractive index and optical absorption", "method": {"name": "r²SCAN by independent particles, moved to HSE06's gap, without excitons, local fields, phonons or spin–orbit coupling", "program": "dft", "known_error": "In our tests on 54 crystals with direct gaps over 1.2 eV, it missed the refractive index measured below the gap by 3% on average, while Abbe numbers were about a quarter too high, and absorption near the edge was often only half the measured."}, "notes": ["The onsets share the error of HSE06's gap. In our tests on 150 semiconductors to which it gave 1 to 4 eV, HSE06 missed the measured gap by 0.3 eV on average, and was up to about 1 eV too narrow in ionic ones.", "The remaining notes are on the crystal's structure and ground state.", "The gap in r²SCAN is typically 20 to 30% too narrow, by our tests.", "With spin–orbit coupling a gap in r²SCAN is usually too narrow, so it needn't be nearer the real one than the gap without."], "caution": "Some of these results are doubtful; see the notes after them.", "structure": {"cell": {"a": 6.947, "b": 12.173, "c": 6.746, "beta": 109.41}, "sites": [["Li", "2a", 0, 0, 0], ["Li", "4g", 0, 0.3545, 0], ["Ca", "4h", 0, 0.1695, 0.5], ["Ta", "2d", 0, 0.5, 0.5], ["Se", "4i", 0.2718, 0, 0.7376], ["Se", "8j", 0.2293, 0.3508, 0.7477]], "relaxed_in": "r²SCAN", "starting_structure": "a calculated one from the Alexandria database"}, "values": {"refractive_index_at_long_wavelengths": 2.7, "electronic_permittivity": 7.27, "refractive_index_at_589_nm": 3.55, "refractive_index_at_589_nm_by_polarisation": {"nearly perpendicular to the ab plane": 3.29, "along b": 3.67, "at 8° from a": 3.68}, "birefringence_at_long_wavelengths": 0.049, "birefringence_at_589_nm": 0.395, "abbe_number": null, "onset_of_direct_absorption_at_1_per_μm_eV": 1.89, "onset_above_band_gap_eV": 0.29, "onset_of_direct_absorption_at_10_per_μm_eV": 2.17, "direct_absorption_at_589_nm_per_μm": 7.3, "efficiency_of_an_ideal_solar_cell_0.5_μm_thick_by_direct_absorption_percent": 20.3}, "ground_state": {"method": "r²SCAN", "program": "dft", "energy_above_hull_meV_per_atom": 38, "magnetic_order": "none"}, "notes_on_the_results": {"notes": ["Every transition is moved up by 0.47 eV, which makes the least direct gap 1.88 eV, as in HSE06. The band gap in HSE06 is 1.60 eV, and without phonons nothing is absorbed between the two.", "The transition across r²SCAN's least direct gap, at Γ, is weak: its Kane energy 2|p|²/m is 0.80 eV, as a mean over polarisations. The first transition at that point whose mean Kane energy is 1 eV or more lies 2.36 eV higher.", "Some polarisation reaches 1 per μm at 1.88 eV, and at 2.01 eV all of them do, a spread of 0.13 eV. The first polarisation lies nearly perpendicular to the ab plane and the last along b, 90° apart.", "Up to 9 eV, the mean ε₂, smoothed by 0.1 eV, has peaks of 8.4 at 2.4 eV, 7.0 at 5.2 eV and 8.6 at 6.8 eV.", "Light of 589 nm lies above the direct gap, so the index there is the real part of a complex one, which we haven't tested and which can change fast with the wavelength. The mean index doesn't rise from 656 nm to 486, where it is 3.34 and 2.81, so it has no Abbe number.", "Sunlight (AM1.5G) offers 25.4 mA/cm² above the band gap of 1.60 eV, of which a film 500 nm thick on a mirror, with no reflection at its front, absorbs 17.1 by direct transitions. With only the radiative loss of a perfect absorber with that gap, a film's efficiency would be 20.3%.", "Spin–orbit coupling, which is left out, narrows the least direct gap by 0.22 eV, and may move the onsets by as much. The absorption at 589 nm could then be much stronger."]}, "run_times": {"this_property": ["HSE06 single point (12 atoms, 4×4×4 k-mesh): 32 s on 16 vCPUs (Intel Xeon).", "r²SCAN single point with independent-particle optics (12 atoms, 80 k-points, 135 bands, k·p interpolation between the k-points): 95 s on 4 vCPUs (Intel Xeon).", "r²SCAN single point with independent-particle optics (12 atoms, 80 k-points, 1 k-point for the optics, 33 empty bands): 29 s on 4 vCPUs (Intel Xeon).", "Together these used 17 vCPU-minutes."]}}